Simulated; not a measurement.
{"material": "amorphous Tb₀.₉B₀.₁O₁.₅ on 4H-SiC", "family": "amorphous insulators on GaN and silicon carbide", "design": {"channel": "4H-SiC", "host": "Tb", "guest": "B", "share": 0.1, "nitrogen": 0}, "what": "one cell of amorphous Tb₀.₉B₀.₁O₁.₅", "formula": "Tb36B4O60", "method": "Quenched from the melt with the learned potential PET-MAD, which also gave the vibrations, and relaxed with its cell in r²SCAN (our DFT code). The gap with vibrations is from one snapshot, so its difference from the gap at rest is noisy. A gap is at Γ. It passes over one filled level for every 20 anions, and up to as many empty ones that are spread over fewer than ten atoms. The optical permittivity is from r²SCAN in VASP.", "check_against_measurements": {"summary": "Barriers for holes were compared with 18 photoemission values from three groups, mostly of simple oxides on GaN. A change of insulator within one group's values was 0.63 eV off, against 1.03 eV for predicting no change, but among the metal oxides alone it was hardly better than predicting no change. Barriers for electrons failed the same check (1.6 eV off, no better than no change), and oxynitrides, the interface's own dipole and the other properties are unchecked.", "properties": {"barrier for holes": {"bar": "missed, with an error in a change of 0.63 eV, where 0.5 was allowed and predicting no change gives 1.03", "least_change_taken_as_resolved": "0.65 eV"}}, "failed": {"barrier for electrons": "an error in a change of 1.63 eV, against a bar of 0.50 and 1.60 for predicting no change"}}, "known_limit": "Against 12 measured cases on GaN and SiC, ten of this method's conduction edges were within about 0.8 eV, as often high as low. MgO's was about 3 eV too low, and that of an oxide of Al and Ti 1.5 eV too high. So a change in the barrier for electrons between insulators was no better than predicting none. Where our DFT code holds a lanthanide's 4f shell in the core, it uses pslibrary's PAW files with an added f projector. That projector was set by agreement with VASP, so a repeat in VASP isn't wholly independent.", "caveats": ["The learned potential treated Tb as Y. DFT has Tb with its 4f shell in the core, so the edges leave out any 4f levels.", "By our own rule, a cell is partly crystallised if its cations' strongest Bragg peak is over half a perfect crystal's. Glassy ones have 0.15 to 0.4 of it, and some lie between.", "The hybrid's gaps of these glasses can miss those of real films by about 2 eV either way. Silica's is 9.9 eV against a measured 8.9 (Afanas'ev and Stesmans, 2000), and MgO's barriers on GaN are 2.3 eV for holes and 0.1 for electrons, against a measured 1.2 and 2.8 (Supardan and colleagues, 2019)."], "quench_ps": 13.8, "partly_crystallised": false, "density_g_cm3": 7.406, "optical_permittivity_zz": 3.707, "gap_ev": {"r2scan": 3.993, "hse06": 4.986, "dielectric_dependent_pbe0": 5.896, "dielectric_dependent_pbe0_with_vibrations": 5.691}, "cations": {"B": {"anions_around": 3.0, "median_bond_angstrom": 1.375}, "Tb": {"anions_around": 6.139, "median_bond_angstrom": 2.301}}, "largest_force_left_ev_angstrom": 0.03, "structure_from_learned_potential": {"lattice_angstrom": [[11.472, 0.0, 0.0], [0.0, 11.472, 0.0], [0.0, 0.0, 11.472]], "sites_fractional": [["B", 0.076, 0.6615, 0.1354], ["O", 0.0158, 0.7626, 0.1163], ["O", 0.8857, 0.5583, 0.5776], ["Tb", 0.8409, 0.971, 0.7714], ["Tb", 0.6913, 0.0347, 0.3098], ["Tb", 0.5003, 0.5279, 0.8618], ["Tb", 0.0052, 0.4018, 0.9926], ["Tb", 0.0377, 0.4664, 0.3293], ["O", 0.5169, 0.3148, 0.4615], ["O", 0.6262, 0.4212, 0.9633], ["O", 0.6173, 0.1294, 0.1295], ["Tb", 0.0298, 0.9366, 0.2335], ["O", 0.9049, 0.1202, 0.6514], ["Tb", 0.4525, 0.0391, 0.0995], ["O", 0.9165, 0.7898, 0.4611], ["Tb", 0.7752, 0.671, 0.4171], ["Tb", 0.2401, 0.6883, 0.4144], ["O", 0.4223, 0.6075, 0.6968], ["Tb", 0.0749, 0.4542, 0.6482], ["Tb", 0.8023, 0.1111, 0.0395], ["O", 0.2157, 0.7569, 0.6223], ["O", 0.3661, 0.1761, 0.9948], ["Tb", 0.9816, 0.7003, 0.9192], ["O", 0.1495, 0.2725, 0.6534], ["Tb", 0.2166, 0.2205, 0.1328], ["Tb", 0.2453, 0.6732, 0.798], ["O", 0.7342, 0.0181, 0.5078], ["O", 0.9643, 0.0424, 0.9022], ["Tb", 0.3783, 0.4094, 0.359], ["Tb", 0.1247, 0.2026, 0.4762], ["B", 0.345, 0.5344, 0.6388], ["O", 0.8836, 0.782, 0.7778], ["Tb", 0.4449, 0.1411, 0.5319], ["O", 0.4749, 0.1764, 0.7353], ["Tb", 0.5054, 0.3107, 0.0677], ["Tb", 0.3064, 0.2698, 0.8343], ["O", 0.6631, 0.2621, 0.7177], ["Tb", 0.2347, 0.9489, 0.6423], ["O", 0.2578, 0.4888, 0.7058], ["O", 0.4412, 0.8671, 0.188], ["Tb", 0.0185, 0.7277, 0.6147], ["O", 0.8511, 0.2902, 0.9981], ["O", 0.1006, 0.5761, 0.4866], ["O", 0.3374, 0.1084, 0.2314], ["O", 0.6666, 0.8176, 0.3576], ["Tb", 0.5701, 0.5112, 0.5765], ["Tb", 0.6886, 0.3793, 0.3457], ["O", 0.4372, 0.9681, 0.6382], ["O", 0.6012, 0.4071, 0.1916], ["O", 0.1941, 0.3447, 0.3825], ["O", 0.4832, 0.3766, 0.7264], ["O", 0.1433, 0.8101, 0.8813], ["Tb", 0.4782, 0.7666, 0.0194], ["O", 0.0997, 0.5895, 0.0361], ["O", 0.4107, 0.7926, 0.4325], ["Tb", 0.0338, 0.1915, 0.782], ["Tb", 0.2777, 0.5189, 0.1031], ["O", 0.6671, 0.5219, 0.7451], ["O", 0.7105, 0.0433, 0.89], ["O", 0.7481, 0.4087, 0.5354], ["O", 0.1182, 0.6208, 0.2388], ["O", 0.603, 0.554, 0.3903], ["O", 0.3524, 0.586, 0.2747], ["O", 0.1394, 0.271, 0.9355], ["O", 0.7544, 0.2057, 0.3687], ["O", 0.5826, 0.7052, 0.881], ["Tb", 0.3375, 0.9517, 0.3391], ["O", 0.6676, 0.893, 0.7082], ["Tb", 0.7708, 0.3943, 0.8387], ["B", 0.8614, 0.4486, 0.5395], ["O", 0.0946, 0.3786, 0.1594], ["Tb", 0.5414, 0.9987, 0.8013], ["O", 0.3521, 0.3576, 0.178], ["Tb", 0.7099, 0.7066, 0.7478], ["O", 0.8587, 0.5455, 0.9589], ["O", 0.0654, 0.6082, 0.771], ["O", 0.9489, 0.3697, 0.5038], ["Tb", 0.5159, 0.703, 0.2964], ["O", 0.8461, 0.0015, 0.1943], ["O", 0.1747, 0.854, 0.3434], ["Tb", 0.9232, 0.9733, 0.5008], ["O", 0.5148, 0.0271, 0.4062], ["O", 0.2696, 0.0792, 0.4975], ["O", 0.3739, 0.4091, 0.9516], ["O", 0.9562, 0.3683, 0.7839], ["Tb", 0.768, 0.2066, 0.5561], ["O", 0.8368, 0.5115, 0.2859], ["O", 0.3501, 0.6412, 0.9652], ["B", 0.5446, 0.2755, 0.7283], ["O", 0.0251, 0.07, 0.3818], ["O", 0.6539, 0.6927, 0.5684], ["Tb", 0.1463, 0.9843, 0.9388], ["O", 0.4346, 0.9333, 0.9387], ["O", 0.1282, 0.0415, 0.1165], ["O", 0.2092, 0.0769, 0.7873], ["Tb", 0.7204, 0.5284, 0.1028], ["O", 0.0391, 0.9226, 0.6375], ["O", 0.3639, 0.5181, 0.5228], ["Tb", 0.577, 0.873, 0.5292], ["O", 0.5998, 0.6639, 0.1283]]}, "structure_after_r2scan": {"lattice_angstrom": [[11.15, -0.034, 0.265], [-0.034, 11.622, -0.114], [0.265, -0.114, 11.643]], "sites_fractional": [["B", 0.068, 0.6616, 0.1408], ["O", 0.0062, 0.7614, 0.1264], ["O", 0.8924, 0.5403, 0.6153], ["Tb", 0.8536, 0.9689, 0.7703], ["Tb", 0.6956, 0.0572, 0.3008], ["Tb", 0.4903, 0.5232, 0.8691], ["Tb", 0.0093, 0.4057, 0.9882], ["Tb", 0.0386, 0.4622, 0.3314], ["O", 0.5214, 0.3088, 0.4602], ["O", 0.6262, 0.4285, 0.9639], ["O", 0.6205, 0.1405, 0.1312], ["Tb", 0.0261, 0.9429, 0.2234], ["O", 0.921, 0.1204, 0.637], ["Tb", 0.457, 0.0417, 0.0957], ["O", 0.9083, 0.7749, 0.48], ["Tb", 0.7734, 0.6635, 0.4115], ["Tb", 0.227, 0.6963, 0.4094], ["O", 0.4226, 0.5997, 0.6997], ["Tb", 0.087, 0.4515, 0.651], ["Tb", 0.8077, 0.1136, 0.0272], ["O", 0.213, 0.7523, 0.6203], ["O", 0.367, 0.1737, 0.9931], ["Tb", 0.9792, 0.7077, 0.9286], ["O", 0.1632, 0.2718, 0.6504], ["Tb", 0.216, 0.223, 0.1308], ["Tb", 0.2484, 0.6799, 0.7982], ["O", 0.7364, 0.0285, 0.4896], ["O", 0.9635, 0.0512, 0.9001], ["Tb", 0.381, 0.4097, 0.3624], ["Tb", 0.1156, 0.1997, 0.4801], ["B", 0.3439, 0.5164, 0.6582], ["O", 0.8794, 0.7802, 0.7877], ["Tb", 0.4441, 0.1406, 0.538], ["O", 0.4947, 0.1659, 0.7334], ["Tb", 0.5105, 0.3091, 0.0688], ["Tb", 0.3147, 0.2693, 0.8329], ["O", 0.6816, 0.2698, 0.717], ["Tb", 0.2312, 0.9448, 0.6373], ["O", 0.2627, 0.4774, 0.7407], ["O", 0.4444, 0.871, 0.1844], ["Tb", 0.0121, 0.7203, 0.6279], ["O", 0.8473, 0.2992, 0.9957], ["O", 0.0969, 0.5702, 0.4862], ["O", 0.3385, 0.109, 0.2271], ["O", 0.6721, 0.8028, 0.3477], ["Tb", 0.5671, 0.5092, 0.5789], ["Tb", 0.6892, 0.3799, 0.3438], ["O", 0.4368, 0.9615, 0.6349], ["O", 0.5989, 0.4088, 0.1941], ["O", 0.1883, 0.3372, 0.3791], ["O", 0.4886, 0.3655, 0.7396], ["O", 0.1442, 0.8194, 0.8809], ["Tb", 0.4626, 0.7726, 0.0156], ["O", 0.0946, 0.593, 0.0412], ["O", 0.4055, 0.7962, 0.4236], ["Tb", 0.0407, 0.1902, 0.7835], ["Tb", 0.2716, 0.5141, 0.1119], ["O", 0.659, 0.5349, 0.7529], ["O", 0.7006, 0.0296, 0.8941], ["O", 0.7476, 0.4182, 0.5299], ["O", 0.1109, 0.6222, 0.2413], ["O", 0.5872, 0.5513, 0.39], ["O", 0.3449, 0.583, 0.2828], ["O", 0.1409, 0.2663, 0.9367], ["O", 0.7725, 0.2162, 0.3601], ["O", 0.5554, 0.7726, 0.8512], ["Tb", 0.335, 0.9572, 0.3375], ["O", 0.6855, 0.9035, 0.6831], ["Tb", 0.7778, 0.4109, 0.8327], ["B", 0.8642, 0.4451, 0.5541], ["O", 0.1034, 0.3885, 0.1546], ["Tb", 0.5376, 0.9713, 0.7996], ["O", 0.3541, 0.3563, 0.1832], ["Tb", 0.7019, 0.7179, 0.7382], ["O", 0.8595, 0.5487, 0.9576], ["O", 0.0688, 0.6105, 0.7806], ["O", 0.9498, 0.3618, 0.5151], ["Tb", 0.5133, 0.7017, 0.2877], ["O", 0.8451, 0.0072, 0.1796], ["O", 0.1637, 0.8587, 0.343], ["Tb", 0.9214, 0.9609, 0.499], ["O", 0.5142, 0.0283, 0.4042], ["O", 0.2656, 0.0751, 0.4974], ["O", 0.3714, 0.4037, 0.9623], ["O", 0.97, 0.3692, 0.7893], ["Tb", 0.7823, 0.2096, 0.548], ["O", 0.8383, 0.5097, 0.2849], ["O", 0.3448, 0.6367, 0.9663], ["B", 0.559, 0.2686, 0.7315], ["O", 0.0188, 0.0662, 0.3786], ["O", 0.6486, 0.6899, 0.5635], ["Tb", 0.1898, 0.9895, 0.9374], ["O", 0.3907, 0.9368, 0.9433], ["O", 0.131, 0.0449, 0.1098], ["O", 0.2176, 0.0803, 0.7772], ["Tb", 0.7202, 0.5273, 0.1017], ["O", 0.0288, 0.9156, 0.6431], ["O", 0.3552, 0.4855, 0.546], ["Tb", 0.5824, 0.8771, 0.5157], ["O", 0.5866, 0.6588, 0.105]]}, "run_times": ["r²SCAN and HSE06 on the channel's crystal in our DFT code (8 atoms): 8 s on 16 vCPUs (Intel Xeon).", "melt, quench and vibrations of the glass with PET-MAD, 6 runs (100 atoms): 2,449 to 4,213 s each on 4 vCPUs (AMD EPYC).", "r²SCAN relaxation of the glass in our DFT code, 6 runs (100 atoms): 281 to 670 s each on 16 vCPUs (Intel Xeon).", "levels of the glass in our DFT code, once with HSE06 and twice with dielectric-dependent PBE0, 6 runs (100 atoms): 306 to 444 s each on 16 vCPUs (Intel Xeon).", "melt and quench of the insulator on the channel with PET-MAD, 10 runs (275 atoms): 1,214 to 2,626 s each on 16 vCPUs (AMD EPYC).", "r²SCAN relaxation of the stack in our DFT code, 10 runs (371 atoms): 246 to 550 s each on 16 vCPUs (Intel Xeon)."]}